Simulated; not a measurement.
{"formula": "LaRh2GaSn", "space_group": "P4/nmm", "property": "relaxed structure and formation energy", "method": {"name": "r²SCAN", "program": "dft", "known_error": "On alloys and other crystals with few anions or none in our tests, it missed measured formation enthalpies by 0.05 eV per atom and volumes by 1.5% on average. Its competing phases and elements may have used any of our builds. Put on one zero, their energies agreed within 0.13 meV per atom in nine of ten, but about one magnetic run in fifty ended in another state."}, "notes": ["A learned potential took the relaxation's first steps, and DFT finished it. No distortion of lower symmetry was looked for, except any that an order of spins or orbitals brings, so the crystal may be unstable against one.", "The values with spin–orbit coupling rest on a further run, with no atom moved. All the others leave it out.", "The hull is built from a list of measured and predicted phases of these elements, in the same method. Most of those were relaxed by a learned potential and then loosely by DFT, which in a few left the potential's cell as it was.", "In our tests the cohesive energies of 22 transition metals missed by 0.4 eV per atom on average, and a compound carries its elements' errors in proportion.", "The states at the Fermi level are averaged over about 0.1 eV.", "A label such as Rh1 counts that element's sites, in the structure's order.", "The formation energy is relative to double hcp La, fcc Rh, α-Ga and grey Sn.", "Our list of phases has no other structure of this formula, so none was compared.", "r²SCAN puts grey tin, the reference for Sn, about 0.1 eV per atom too far below white tin, the metal (against the real difference in Mehl et al., arXiv:2010.07168). So a metal's formation energy can be about 0.1 eV too high for each Sn atom, as our fit to measured intermetallics also finds, with a wide scatter. That changes its energy above the hull only where elemental Sn is a competing phase."], "values": {"formation_energy_eV_per_atom": -0.828, "energy_above_hull_meV_per_atom": 33, "cohesive_energy_eV_per_atom": 5.01, "band_gap_eV": 0.0, "states_at_fermi_level_per_eV_per_atom": 0.78, "unenhanced_sommerfeld_coefficient_mJ_per_K2_per_mol_of_atoms": 1.83, "density_g_per_cm3": 8.68, "volume_Å3_per_atom": 20.4, "magnetic_order": "none", "formation_energy_with_spin_orbit_eV_per_atom": -0.827, "band_gap_with_spin_orbit_eV": 0.0, "states_at_fermi_level_with_spin_orbit_per_eV_per_atom": 0.77, "dimensions_of_bonding": 3, "is_polar": false, "nearest_neighbours_Å": {"Rh–Ga": 2.49, "Rh–Sn": 2.62, "La–Ga": 3.37}, "neighbours": {"La": "4 Ga at 3.37 Å, 4 Sn at 3.37 Å and 8 Rh at 3.44 Å [1 more Sn at 4.04 Å]", "Rh1": "4 Sn at 2.63 Å, 4 Rh at 3.14 Å and 4 La at 3.44 Å", "Rh2": "4 Ga at 2.49 Å, 1 Sn at 2.62 Å and 4 La at 3.44 Å", "Ga": "4 Rh at 2.49 Å, 4 Ga at 3.14 Å and 4 La at 3.37 Å", "Sn": "5 Rh (1 at 2.62 and 4 at 2.63 Å) and 4 La at 3.37 Å [1 more La at 4.04 Å]"}, "lowest_mixture_of_other_formulas": [{"formula": "LaRh3Ga2", "space_group": "P6/mmm", "share_of_atoms": 0.6, "formation_energy_eV_per_atom": -0.872, "structure_is_from": "the Materials Project"}, {"formula": "LaRhSn2", "space_group": "Cmcm", "share_of_atoms": 0.4, "formation_energy_eV_per_atom": -0.844, "structure_is_from": "the Materials Project"}], "energy_above_that_mixture_meV_per_atom": 33}, "structure": {"origin_choice": 2, "cell": {"a": 4.446, "c": 10.32}, "sites": [["La", "2c", 0.25, 0.25, 0.2549], ["Rh", "2a", 0.75, 0.25, 0], ["Rh", "2c", 0.25, 0.25, 0.6094], ["Ga", "2b", 0.75, 0.25, 0.5], ["Sn", "2c", 0.25, 0.25, 0.8637]], "relaxed_in": "r²SCAN", "before_relaxation": {"source": "a calculated one from the Open Quantum Materials Database", "space_group": "P4/nmm", "origin_choice": 2, "cell": {"a": 4.465, "c": 10.428}, "sites": [["La", "2c", 0.25, 0.25, 0.2551], ["Rh", "2a", 0.75, 0.25, 0], ["Rh", "2c", 0.25, 0.25, 0.6113], ["Ga", "2b", 0.75, 0.25, 0.5], ["Sn", "2c", 0.25, 0.25, 0.8634]]}}, "notes_on_the_results": {"notes": ["No lower state came from starting with parallel or opposed spins."]}, "run_times": {"relaxation_and_ground_state": ["The learned potential PET-MAD, first guess at the structure, which DFT may not use (10 atoms): 12 s on 4 vCPUs (AMD EPYC).", "r²SCAN single point, 8 runs (10 atoms): from 8 s (192 k-points, light settings) to 21 s (192 k-points, spin-polarised, light settings) on 4 vCPUs, summing to 2.0 min.", "r²SCAN single point, 4 runs (20 atoms, spin-polarised, light settings): from 14 s (98 k-points) to 26 s (96 k-points) on 16 vCPUs (AMD EPYC), summing to 74 s.", "r²SCAN relaxation (10 atoms, 196 k-points, 5 steps): 16 s on 16 vCPUs (AMD EPYC).", "r²SCAN single point with band energies (10 atoms, 256 k-points, bands at 115 k-points): 13 s on 16 vCPUs (AMD EPYC).", "r²SCAN single point with density of states (10 atoms, 147 k-points, 1,176-point k-mesh for the density of states): 9 s on 16 vCPUs (AMD EPYC).", "r²SCAN+SOC single point with density of states (10 atoms, 147 k-points, 1,176-point k-mesh for the density of states): 32 s on 16 vCPUs (AMD EPYC).", "Together these used 47 vCPU-minutes."]}}